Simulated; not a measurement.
{"formula": "LaZr3F15", "space_group": "R3m", "property": "Seebeck coefficient against doping and temperature", "of": {"carriers": "holes"}, "method": {"name": "Boltzmann equation at a constant relaxation time, on HSE06's bands with spin–orbit coupling, as our own script fitted them to its levels and r²SCAN's", "program": "The DFT code and BoltzTraP2 26.3.1", "known_error": "In our only tests with gaps over 1 eV in r²SCAN, on three oxides and TiCoSb, whose gaps reach 2.2 eV, it fell short of all 14 measured coefficients, typically by a third."}, "notes": ["BoltzTraP2 interpolated the bands from 26 k-points that symmetry leaves distinct, and misses further points near the edges by about 2 meV.", "Each mass is that of one parabolic band with as many holes and the same conductivity or Seebeck coefficient.", "The values without an axis are for grains of all orientations side by side.", "While one sign of carrier conducts, the coefficient depends on how the relaxation time changes with energy, and not on its length. The second set of values has scattering in proportion to the density of states, which in doped crystals missed measurements by more, nearly always falling short, and sometimes had the wrong sign.", "Doping only moves the Fermi level in the static crystal's bands, which is crude at 10²¹ per cm³. Phonon drag and polarons are left out, and whether the crystal can be so doped or so heated isn't calculated.", "The remaining notes are on the crystal's structure and ground state.", "The gap of a halide in r²SCAN is typically 25 to 35% too narrow, by our tests."], "caution": "Some of these results are doubtful; see the notes after them.", "values": {"net_doping_per_cm3": [1e+18, 1e+19, 1e+20, 1e+21], "seebeck_coefficient_microvolt_per_K": {"300 K": [757, 559, 360, 158], "600 K": [814, 616, 417, 220], "900 K": [848, 650, 452, 254]}, "seebeck_coefficient_with_scattering_by_density_of_states_microvolt_per_K": {"300 K": [737, 539, 341, 151], "600 K": [810, 611, 413, 217], "900 K": [843, 645, 446, 248]}, "seebeck_coefficient_by_axis_microvolt_per_K": {"a": {"300 K": [758, 560, 361, 160], "600 K": [817, 619, 420, 223], "900 K": [850, 652, 454, 255]}, "c": {"300 K": [754, 555, 356, 153], "600 K": [805, 606, 408, 209], "900 K": [841, 643, 445, 247]}}, "conductivity_over_relaxation_time_1e18_per_ohm_m_s": {"300 K": [0.0012, 0.012, 0.12, 1.0], "600 K": [0.00066, 0.0066, 0.065, 0.59], "900 K": [0.00047, 0.0047, 0.047, 0.44]}, "conductivity_over_relaxation_time_by_axis_1e18_per_ohm_m_s": {"a": {"300 K": [0.0014, 0.014, 0.13, 1.1], "600 K": [0.00076, 0.0076, 0.075, 0.69], "900 K": [0.00055, 0.0055, 0.055, 0.52]}, "c": {"300 K": [0.00089, 0.0089, 0.087, 0.74], "600 K": [0.00046, 0.0045, 0.045, 0.41], "900 K": [0.00031, 0.0031, 0.031, 0.29]}}, "fermi_level_below_the_valence_band_top_eV": {"300 K": [-0.19, -0.13, -0.07, 0.0], "600 K": [-0.42, -0.3, -0.18, -0.06], "900 K": [-0.67, -0.49, -0.31, -0.12]}, "conductivity_mass_in_electron_masses": {"300 K": [23, 23, 24, 28], "600 K": [43, 43, 43, 47], "900 K": [60, 60, 60, 64]}, "seebeck_mass_in_electron_masses": {"300 K": [7.7, 7.7, 7.6, 6.6], "600 K": [6.0, 6.0, 6.0, 5.7], "900 K": [5.2, 5.2, 5.2, 5.0]}, "highest_power_factor_over_relaxation_time_1e10_W_per_m_K2_s": {"300 K": 2.7, "600 K": 2.9, "900 K": 2.8}, "doping_at_that_power_factor_per_cm3": {"300 K": 6e+20, "600 K": 1e+21, "900 K": 1e+21}, "seebeck_coefficient_at_that_power_factor_microvolt_per_K": {"300 K": 203, "600 K": 220, "900 K": 254}, "gap_of_these_bands_eV": 8.27}, "structure": {"cell": {"a": 12.407, "c": 6.213}, "sites": [["La", "3a", 0, 0, 0.0217], ["Zr", "9b", 0.1442, 0.8558, 0.5161], ["F", "9b", 0.0741, 0.9259, 0.3107], ["F", "9b", 0.0801, 0.9199, 0.755], ["F", "9b", 0.2189, 0.7811, 0.7028], ["F", "18c", 0.0802, 0.3746, 0.2954]], "relaxed_in": "r²SCAN", "starting_structure": "a calculated one from the Open Quantum Materials Database"}, "ground_state": {"method": "r²SCAN", "program": "dft", "energy_above_hull_meV_per_atom": 23, "magnetic_order": "none"}, "notes_on_the_results": {"notes": ["The holes are so heavy that they may hop rather than move in bands, which the calculation assumes.", "The bands are r²SCAN's, corrected by a fit to HSE06's own levels at 26 k-points. Near the edges the fit misses a point that is left out of it by about 3 meV, on average.", "The bands have a gap of 8.27 eV, against a gap of 6.69 eV in r²SCAN with spin–orbit coupling. HSE06 places f bands only roughly, so these results would be unreliable if the narrow f bands of La lay near a band edge, which this calculation doesn't tell.", "Within 0.3 eV of their top, the valence bands have maxima at a point near k = (0.99, 0, 0.24) (2 valleys) and at Γ (one valley, shared by 2 bands, 0.12 eV lower). Here k is in the reciprocal axes of the conventional cell. Valleys with a barrier of under 15 meV between them count as one.", "The highest power factor is sought among the dopings of 10¹⁷ to 10²¹ per cm³ that give the coefficient the carriers' own sign, and leave the Fermi level within 0.5 eV of the gap. At 600 and 900 K it is still rising at one of those limits."]}, "run_times": {"this_property": ["r²SCAN+SOC single point with band energies, 4 runs (19 atoms, 54 k-points): from 12 s (bands at 4 k-points) to 48 s (bands at 40 k-points) on 16 vCPUs, summing to 1.8 min.", "Gaussian-process model of a hybrid's correction to the bands, 3 runs: 1 to 2 s each on 4 vCPUs (AMD EPYC), summing to 4 s.", "HSE06+SOC single point with band energies, 3 runs (19 atoms, 3×3×3 k-mesh, light settings): from 2.1 min (bands at 2 k-points) to 5.1 min (bands at 9 k-points) on 32 vCPUs (Intel Xeon), summing to 9.8 min.", "BoltzTraP2, band interpolation and Boltzmann transport (19 atoms, 58 bands, 26 irreducible k-points): 15 s on 4 vCPUs (AMD EPYC).", "BoltzTraP2, band interpolation and search for valleys (19 atoms, 58 bands, 26 irreducible k-points): 3 s on 4 vCPUs (AMD EPYC).", "Together these used 5.7 vCPU-hours."]}}